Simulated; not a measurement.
{"step": "CH2NC(CH3)NC* → CHNC(CH3)NC* + H*", "face": "Ir(111)", "about": "Part of a network of reactions for the thermal atomic layer deposition of Ir on itself. The slab was cut from the crystal at rev-vdW-DF2's lattice (a = 3.859 Å), and is 11.1 Å thick, with its lowest 67% of atoms held. In rev-vdW-DF2's tests of this slab with Cl, CO and an adatom, a finer k-mesh than the energies' moved an energy of adsorption by up to 0.02 eV (1.0%), a wider cell (where the site was the same) by 0.05 eV (2.3%), and more held layers by 0.06 eV (2.9%), where the percentages are of those energies' mean size.", "method": "Plane-wave PAW DFT in our DFT code. rev-vdW-DF2 made the structures and vibrations, from starts that learned potentials proposed, and r²SCAN+rVV10, optB88-vdW and RPBE are single points on those structures. optB88-vdW is close kin to rev-vdW-DF2, so their agreement shows little, and RPBE has no dispersion, so it binds large fragments too weakly. A star marks what is adsorbed. Each fragment is alone in its cell on a clean face, where a film that grows is crowded and rough. Energies are electronic, with no zero-point energy unless they say so. The slab is Ir96, with its lowest 64 atoms held, in a cell of 1.03 nm² by 30 Å, with a dipole correction. Its k-mesh is 2×2 shifted for structures and 3×3 shifted for energies, which are extrapolated from a Gaussian smearing of 0.2 eV. Each energy had a search for lower electronic states. rev-vdW-DF2's also tested for a magnet, and the other methods have spin only where it found one. Wavenumbers are with the slab held still, so by the reduced mass the stretch of a bond to one of its atoms is too low, by up to about half where that atom is much the lighter. Reactants and products are each at their lowest found, and apart, from runs that aren't among those timed here. Atoms count as bonded within 1.22 times the sum of their covalent radii plus 0.1 Å, and hollows of different stacking aren't told apart.", "search": "The learned potential PET-MAD began 18 scans and 40 guesses with the bonds half made, and refined the lowest, which it also tried at 24 other places. Another learned potential climbed from 32 copies of the lowest tops. DFT tried 2 of the lowest paths, and a lower one may exist. Moves between sites and conformers are taken to be faster than the step. One calculator jumped between all these structures, which is the likely cause of any warning on its trajectory's energy.", "known_errors": ["Against 15 barriers of small molecules on Ru, Rh, Ir and NiAl, derived from measurements (three are those of functionals that match molecular beams, one of them RPBE), the mean absolute error was 0.41 eV (46% of the mean size) in rev-vdW-DF2, 0.50 (55%) in r²SCAN+rVV10, 0.35 (39%) in optB88-vdW and 0.16 (18%) in RPBE. On average rev-vdW-DF2 put the 7 from the gas 0.56 eV (77%) too low, the 5 splittings on the surface 0.29 eV (31%) too low and the 3 recombinations 0.28 eV (22%) too high. In rev-vdW-DF2, 29 differences between them of over 0.2 eV (0.87 on average) were 58% off, and 86% had the right sign. So rev-vdW-DF2 missed our pass mark (0.2 eV and 25%, with differences under 50% off and 85% right in sign). RPBE met it. Trends between faces are barely tested. No measured case had a halogen, a precursor or a large ligand, or was on Mo or a silicide.", "A random 162 steps were searched again on PET-MAD alone, about three times as hard and from another seed. In rev-vdW-DF2 its top was over 0.1 eV lower (about 14% of a typical barrier) in 24, and that much higher in 11. Only 10 of the lower ones were converged saddles that lead to the products, and those were at most 0.5 eV lower.", "As a test of the program alone, VASP made r²SCAN+rVV10 single points on the same structures for 1099 steps of smaller fragments without spin. Its barriers differed from our DFT code's by a mean 0.004 eV (0.6% of their mean size), and by at most 0.03."], "outcome": "The top is a saddle that was converged on DFT's forces, with a negative curvature along its mode. DFT relaxations from its two sides gave the structures before and after it. Those could stop at 0.05 eV/Å, so either may be a shelf and no true minimum.", "top_above_the_reactants_eV": {"rev-vdW-DF2": 0.48, "r²SCAN+rVV10": 0.44, "optB88-vdW": 0.58, "RPBE": 0.56, "range": "0.14 eV, 27% of their mean size (0.14 eV without RPBE)"}, "reaction_energy_eV": {"rev-vdW-DF2": -0.16, "r²SCAN+rVV10": -0.2, "optB88-vdW": -0.1, "RPBE": -0.11, "range": "0.10 eV, 70% of their mean size (0.10 eV without RPBE)", "signs": "agree"}, "rates": {"about": "By transition-state theory, at kT/h over the highest in free energy of the top and the two sides, with no tunnelling, diffusion or count of equivalent paths. Where two fragments meet, a constant is per site, and is to be multiplied by both coverages. The adsorbate's atoms vibrate harmonically on a rigid slab, with imaginary modes and those under 50 cm⁻¹ raised to that, which understates the entropy of what is loosely bound.", "°C": [200, 300, 400], "forward": {"rev-vdW-DF2_zero_point_change_to_the_top_eV": -0.14, "rev-vdW-DF2_prefactor_over_the_top_at_300_°C_per_s": "9.7e+12", "log10_rate_constant_per_s": {"rev-vdW-DF2": [9.3, 10.0, 10.5], "r²SCAN+rVV10": [9.8, 10.4, 10.8], "optB88-vdW": [8.3, 9.1, 9.8], "RPBE": [8.5, 9.4, 10.0], "range": [1.5, 1.3, 1.0], "range_without_RPBE": [1.5, 1.3, 1.0]}}, "backward": {"rev-vdW-DF2_zero_point_change_to_the_top_eV": -0.01, "rev-vdW-DF2_prefactor_over_the_top_at_300_°C_per_s": "6.9e+12", "log10_rate_constant_per_s": {"rev-vdW-DF2": [6.1, 7.3, 8.1], "r²SCAN+rVV10": [6.2, 7.3, 8.2], "optB88-vdW": [5.7, 7.0, 7.9], "RPBE": [5.9, 7.1, 8.0], "range": [0.5, 0.3, 0.3], "range_without_RPBE": [0.5, 0.3, 0.3]}}}, "in_rev-vdW-DF2": {"apart": {"CH2NC(CH3)NC*": "C to 3 Ir; N to 1 Ir; C to 1 Ir", "CHNC(CH3)NC*": "C to 3 Ir; N to 1 Ir; C to 2 Ir", "H*": "H to 1 Ir"}, "along_the_path": {"before": {"eV_against_the_top_on_the_structures_mesh": -0.48, "parting_C9–H10_Å": 1.1, "bonded": "C to 3 Ir; N to 1 Ir; C to 1 Ir"}, "top": {"eV_against_the_top_on_the_structures_mesh": 0.0, "parting_C9–H10_Å": 1.45, "bonded": "C to 3 Ir; N to 1 Ir; C to 2 Ir; H to 1 Ir"}, "after": {"eV_against_the_top_on_the_structures_mesh": -0.54, "parting_C9–H10_Å": 2.84, "bonded": "C to 3 Ir; N to 1 Ir; C to 2 Ir; H to 2 Ir"}}, "at_the_top": {"bonds_to_the_slab_Å": {"C1–Ir(s)": [2.01, 2.03, 2.13], "N8–Ir(s)": [2.0], "C9–Ir(s)": [2.1, 2.35], "H10–Ir(s)": [1.69]}, "own_bonds_Å": {"C1–N2": 1.33, "N2–C3": 1.33, "C3–C4": 1.49, "C3–N8": 1.35, "N8–C9": 1.38}, "bader_charge_e": -0.55, "bader_charges_e": {"C1": 0.18, "N2": -1.1, "C3": 1.02, "C4": 0.04, "N8": -1.11, "C9": 0.25}, "work_function_eV": {"clean": 5.75, "with_it": 4.71}, "d_band_centre_of_the_bonded_atoms_when_clean_eV": -2.13, "largest_move_of_a_slab_atom_Å": 0.12, "wavenumbers_cm-1": "665i 69 87 153 193 235 278 343 349 445 489 542 585 625 681 711 861 956 987 1015 1161 1177 1252 1344 1358 1422 1430 1455 1829 2951 2969 3002 3071", "structure_Å": "C1 0.00 0.00 1.35; N2 -0.04 0.24 2.66; C3 -0.11 1.53 2.99; C4 -0.20 2.00 4.40; H5 -1.18 2.47 4.59; H6 0.58 2.75 4.61; H7 -0.08 1.15 5.08; N8 -0.13 2.40 1.96; C9 -0.20 3.77 1.82; H10 1.17 4.24 1.78; H11 -0.40 4.38 2.72; Ir(s) -1.43 -0.68 0.08; Ir(s) 1.40 -0.69 0.09; Ir(s) -0.02 1.71 0.08; Ir(s) 1.36 4.14 0.10; Ir(s) -1.37 4.13 0.11"}}, "run_times": ["a search for a fragment's poses with the learned potential PET-MAD (107 atoms): 674 s on 16 vCPUs (AMD EPYC).", "a search for a step's saddles with the learned potential PET-MAD (107 atoms): 1,012 s on 16 vCPUs (Intel Xeon).", "rev-vdW-DF2 search for a saddle and its ends in our DFT code, with the learned potential PET-MAD choosing the steps (107 atoms): 990 s on 16 vCPUs (AMD EPYC).", "rev-vdW-DF2 relaxation of a slab in our DFT code (96 atoms): 58 s on 16 vCPUs (AMD EPYC).", "rev-vdW-DF2 single point on a slab in our DFT code, with a search for lower electronic states, 3 runs (96 to 107 atoms): 37 to 622 s each on 16 vCPUs (AMD EPYC).", "r²SCAN+rVV10 single point on a slab in our DFT code, with a search for lower electronic states, 2 runs (96 to 107 atoms): 276 to 330 s each on 16 vCPUs (AMD EPYC).", "optB88-vdW single point on a slab in our DFT code, with a search for lower electronic states, 2 runs (96 to 107 atoms): 70 to 123 s each on 16 vCPUs (AMD EPYC).", "RPBE single point on a slab in our DFT code, with a search for lower electronic states, 2 runs (96 to 107 atoms): 52 to 255 s each on 16 vCPUs (AMD EPYC, Intel Xeon).", "searches for saddles and their ends with a learned potential, and not DFT (107 atoms): 7 s on one shared H100.", "rev-vdW-DF2 force constants of an adsorbate by finite differences in our DFT code, 2 runs (107 atoms): 1,818 to 3,607 s each on 16 vCPUs (Intel Xeon)."]}